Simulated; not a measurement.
{"title": "CH₃* + H* → CH₄(g), at two neighbouring atoms of a step's edge (Si–CH₃ and Si–H) on otherwise H-covered 4H-SiC(000-1) with bilayer steps", "sort": "recombinative desorption", "process": "epitaxy on 4H-SiC from the vapour, or its doping, pretreatment or contamination", "equation": "CH₃* + H* → CH₄(g)", "surface": "H-covered 4H-SiC(000-1) with bilayer steps: the face that ends in C, with a strip of the top bilayer, four zigzag chains wide, that runs along ⟨11-20⟩ and repeats every eight. The slab is two atomic layers thinner between the strips. The site is at the edge that ends in atoms with one dangling bond each. At the other edge, a top atom of Si is bonded to the lower terrace, and one of C bears two H. The terraces are far narrower than an off-axis wafer's, and only one of the polytype's two sorts of bilayer is on top. Each dangling bond bears H, except at the reacting site. The site is two neighbouring atoms of a step's edge (Si and Si), of which the first bears CH₃ and the second H. In the equation, * marks a group on the surface.", "series": [{"series": "recombinative desorption, as the face changes (reaction: CH₃* + H* → CH₄(g); crystal: 4H-SiC; cover of the other sites: H)", "what_changes": "the face", "here": "(000-1) with bilayer steps, at two neighbouring atoms of a step's edge (Si–CH₃ and Si–H)"}, {"series": "recombinative desorption, as the reaction changes (crystal: 4H-SiC; face: (000-1) with bilayer steps; cover of the other sites: H; site: two neighbouring atoms of a step's edge)", "what_changes": "the reaction", "here": "CH₃* + H* → CH₄(g), at two neighbouring atoms of a step's edge (Si–CH₃ and Si–H)"}, {"series": "recombinative desorption, as the site changes (reaction: CH₃* + H* → CH₄(g); crystal: 4H-SiC; face: (000-1) with bilayer steps; cover of the other sites: H)", "what_changes": "the site", "here": "at two neighbouring atoms of a step's edge (Si–CH₃ and Si–H)"}], "method": {"slab": "The slab has 6 atomic layers, and was built at the bulk's r²SCAN+rVV10 lattice constants. Its lowest two layers are held, as is the underside's ending of H. The top's reconstruction and cover were chosen, and weren't tested against others. For this record DFT relaxed all but the 96 held atoms of the slab's 235 (Si₈₀C₈₁H₇₄), in a periodic cell of 12.30 by 21.30 Å at 90° (2.62 nm²) that is 22.5 Å high.", "dft": "Plane-wave PAW DFT in our DFT code, with a cutoff of 510 eV (around which the plane waves fade out), the single k-point (0.25, 0.25), Gaussian smearing of 0.02 eV and a dipole correction. Each gas is one molecule in a box, at the same cutoff. Structures were converged on r²SCAN+rVV10's own forces, to 0.03 eV/Å unless a doubt says otherwise, by our optimiser, in which a learned potential only chooses the next point. Each energy is then a single point with a search for lower electronic states, magnetic ones included. The values in HSE06-D3(BJ), rev-vdW-DF2, RPBE and ωB97M-V are such single points on r²SCAN+rVV10's structures, and not those methods' own minima or saddles. RPBE has no dispersion term, so can put a state that dispersion binds, as it does a large adsorbed molecule, far too high.", "search": "Paths were searched with the potential PET-MAD (PET-MAD-S 1.6, learned from r²SCAN without spin), with D3(BJ) added. From 1 choice of reacting atoms it relaxed 95 poses with the bonds half made, tried to climb from 1 of them to saddles, and drove the bonds from 10 other starts, and found 11 paths, repeats included. One of the lowest paths was then tried in DFT. Each saddle has a negative curvature in DFT, and was followed down on both sides. A lower path, or another reaction altogether, may exist.", "clusters": "A value “on a cluster” is the slab's in ωB97M-V, plus the named method's less ωB97M-V's on C6H18Si3, which is cut from each structure around the reacting atoms, with H on its 11 cut bonds. A gas is its own cluster. Those runs are our DFT code's, all-electron and scalar-relativistic, with the functionals in x2c-TZVPPall with added diffuse functions, and with no counterpoise correction. CCSD(T) is on restricted Hartree–Fock orbitals, with a frozen core and frozen natural orbitals, in x2c-TZVPPall, and MP2 adds the step to x2c-QZVPPall with diffuse functions, without extrapolating. Whatever the cluster leaves out, such as most of a molecule's binding by dispersion, stays the hybrid's. As a test of the cut, the change from r²SCAN+rVV10 to ωB97M-V in the barrier differs by 0.01 eV between cluster and slab, or 0% of that value.", "zero_point_terms": "They are harmonic, from the vibrations of 15 atoms at and around the reacting bonds, with all the others held. Each is for r²SCAN+rVV10's own states, and needn't suit a method whose value is between others.", "warnings": "The optimiser's points go through the program's interface for dynamics, which can warn of a trajectory's energy whenever the search jumps to an unrelated structure. A real change of electronic state at a given structure shows against its single point, and is then listed as a doubt."}, "known_errors": ["This sort of step missed our check against measurements. Against 6 measured barriers to the desorption of H₂ from Si, Ge and diamond, and of HCl and HBr from Ge, with zero-point terms added and the lowest of our mechanisms for each, r²SCAN+rVV10 was off by 0.33 eV on average (15% of their mean size), and too high in 4. On the same structures the error was 0.34 eV (15%) in HSE06-D3(BJ), 0.43 eV (19%) in rev-vdW-DF2, 0.49 eV (21%) in RPBE. Of 8 differences over 0.3 eV between those cases, r²SCAN+rVV10 had the right sign in 8, and was off by 0.63 eV (39%) on average. Most of the references rest on desorption peaks with an assumed prefactor, and are uncertain by about 15%. The largest misses, on diamond, are each for one mechanism. ", "In 94 random steps of this kind, a second search with two to four times the tries found a path more than 0.1 eV lower, or one with no barrier, in 6, where barriers averaged 1.0 eV. Six slower ones hadn't ended, and neither search can find a mechanism that wasn't among its routes.", "On our structures, mostly of non-metals, VASP's single points repeated 133 of r²SCAN+rVV10's barriers to 0.008 eV on average (1% of their mean size), and 159 reaction energies to 0.012 eV (1%). A finer k-mesh moved such values by under 0.01 eV on average (under 1%), and by 0.17 eV at most.", "Energies are electronic ones, extrapolated to no smearing, with no zero-point, thermal or entropy terms and no spin–orbit coupling. They hold for this slab and coverage, and the slab's size wasn't varied for this case."], "doubts": ["Some of these results are doubtful; see the notes after them."], "reacting_bonds": {"site_and_mechanism": "the two groups join and leave", "bonds_to_form": ["C232–H231"], "bonds_to_break": ["Si19–C232", "Si18–H231"]}, "outcome": "One saddle was found on the path.", "values": [{"quantity": "barrier", "definition": "The energy of the saddle less that of the surface before the step.", "eV": {"r²SCAN+rVV10": 3.53, "CCSD(T) on a cluster": 3.87, "HSE06-D3(BJ)": 3.59, "rev-vdW-DF2": 3.27, "RPBE": 3.26, "ωB97M-V": 3.81}, "agreement": "The slab's 4 methods with dispersion span 0.54 eV, or 15% of r²SCAN+rVV10's value.", "zero_point_term_to_add_eV": {"r²SCAN+rVV10": -0.1}}, {"quantity": "reverse barrier", "definition": "The energy of the saddle less that of the path's end.", "eV": {"r²SCAN+rVV10": 0.93, "CCSD(T) on a cluster": null, "HSE06-D3(BJ)": 0.83, "rev-vdW-DF2": 0.71, "RPBE": 1.1, "ωB97M-V": 0.7}, "agreement": "The slab's 4 methods with dispersion span 0.23 eV, or 25% of r²SCAN+rVV10's value.", "zero_point_term_to_add_eV": {"r²SCAN+rVV10": -0.07}}, {"quantity": "reaction energy", "definition": "The energy of the products apart less that of the surface before the step. It's negative where the step releases energy. The surface after is the lowest of 2 relaxed forms.", "eV": {"r²SCAN+rVV10": 2.75, "CCSD(T) on a cluster": null, "HSE06-D3(BJ)": 2.95, "rev-vdW-DF2": 2.72, "RPBE": 2.1, "ωB97M-V": 3.28}, "agreement": "The slab's 4 methods with dispersion agree on the sign, and span 0.56 eV, or 20% of r²SCAN+rVV10's value. RPBE, without dispersion, has the same sign as r²SCAN+rVV10.", "zero_point_term_to_add_eV": {"r²SCAN+rVV10": -0.05}}, {"quantity": "reaction energy before anything leaves", "definition": "The energy of the path's end less that of the surface before the step.", "eV": {"r²SCAN+rVV10": 2.6, "CCSD(T) on a cluster": null, "HSE06-D3(BJ)": 2.75, "rev-vdW-DF2": 2.57, "RPBE": 2.16, "ωB97M-V": 3.1}, "agreement": "The slab's 4 methods with dispersion agree on the sign, and span 0.53 eV, or 20% of r²SCAN+rVV10's value. RPBE, without dispersion, has the same sign as r²SCAN+rVV10.", "zero_point_term_to_add_eV": {"r²SCAN+rVV10": -0.03}}, {"quantity": "desorption energy of what leaves", "definition": "The energy of the products apart less that of the path's end. It includes the surface's relaxation afterwards, and no barrier to it was searched for.", "eV": {"r²SCAN+rVV10": 0.15, "CCSD(T) on a cluster": null, "HSE06-D3(BJ)": 0.19, "rev-vdW-DF2": 0.16, "RPBE": -0.06, "ωB97M-V": 0.17}, "agreement": "The slab's 4 methods with dispersion agree on the sign, and span 0.04 eV, or 27% of r²SCAN+rVV10's value. RPBE, without dispersion, has the opposite sign to r²SCAN+rVV10.", "zero_point_term_to_add_eV": {"r²SCAN+rVV10": -0.02}}], "rate_constants": {"about": "log₁₀ of rates in s⁻¹ over one saddle at one site, by harmonic transition-state theory. Each takes its method's energies, and r²SCAN+rVV10's quantum vibrations of the atoms that the zero-point terms cover, with those under 50 cm⁻¹ raised to that. The spread is that of the methods with dispersion. It isn't the whole error, since tunnelling, other paths, anharmonic motion and the other atoms' entropy are left out. None is given where a barrier is too low for the theory, or from a molecule that the method binds by under 3kT. They haven't been checked against measurements, and aren't rates of growth or etching.", "tables": [{"of": "From the surface before the step over the saddle.", "rates": [{"celsius": 1100, "log10_per_second": {"r²SCAN+rVV10": 0.8, "CCSD(T) on a cluster": -0.4, "HSE06-D3(BJ)": 0.6, "rev-vdW-DF2": 1.7, "RPBE": 1.8, "ωB97M-V": -0.2}, "spread_in_decades": 2.1}, {"celsius": 1350, "log10_per_second": {"r²SCAN+rVV10": 2.8, "CCSD(T) on a cluster": 1.7, "HSE06-D3(BJ)": 2.6, "rev-vdW-DF2": 3.6, "RPBE": 3.6, "ωB97M-V": 1.9}, "spread_in_decades": 1.9}, {"celsius": 1600, "log10_per_second": {"r²SCAN+rVV10": 4.2, "CCSD(T) on a cluster": 3.3, "HSE06-D3(BJ)": 4.1, "rev-vdW-DF2": 4.9, "RPBE": 4.9, "ωB97M-V": 3.5}, "spread_in_decades": 1.6}]}]}, "notes": ["CCSD(T) on a cluster gave no energy for the path's end and the surface after the step. A closed shell or a doublet on the cluster can't stand for the slab's spin.", "rev-vdW-DF2's values are less sure, since the program warned of the path's end (changed order).", "RPBE's values are less sure, since the program warned of the path's end and the surface after the step (changed order)."], "states": {"about": "All of these are r²SCAN+rVV10's, unless a key names another method. An atom's number is its place in the cell, and a bonded neighbour is any atom within about 1.3 times the sum of the covalent radii, which at a saddle can be a mere contact. Energies count from the surface before the step, with any arriving gas far away. An imaginary wavenumber is from DFT's curvature along a direction that the optimiser's model gave, so its size is a lower limit. Stiff vibrations are the harmonic ones above 1300 cm⁻¹, of the atoms around the reacting bonds alone. Atoms' moments are Hirshfeld's. A slab's gap and edges are those of the whole thin slab at its k-points, surface states and underside included, so they aren't the material's own. Those points omit Γ, so they can overstate even the slab's gap, and serve only to compare states. Where a molecule has no bound empty level, its LUMO is a state of its box. The dipole is the whole cell's, and is positive where its positive end is on top.", "in_order": [{"state": "the surface before the step", "is": "a minimum", "energy_eV": 0.0, "lengths_Å": {"C232–H231": 3.15, "Si19–C232": 1.89, "Si18–H231": 1.5}, "bonded_neighbours_Å": {"Si18": "H231 1.50, C1 1.87, C2 1.87, C46 1.88", "Si19": "C3 1.87, C2 1.87, C232 1.89, C47 1.91", "H231": "Si18 1.50", "C232": "H235 1.09, H233 1.09, H234 1.10, Si19 1.89"}, "bader_charges_e": {"Si18": 2.88, "Si19": 2.9, "H231": -0.71, "C232": -0.72}, "gap_eV": {"r²SCAN+rVV10": 3.29, "HSE06-D3(BJ)": 3.89}, "band_edges_from_the_vacuum_eV": {"r²SCAN+rVV10": {"highest_filled": -4.52, "lowest_empty": -1.23}, "HSE06-D3(BJ)": {"highest_filled": -4.92, "lowest_empty": -1.02}}, "dipole_e_Å": 2.52}, {"state": "the path's start", "is": "a minimum", "energy_eV": 0.01, "lengths_Å": {"C232–H231": 3.17, "Si19–C232": 1.89, "Si18–H231": 1.5}}, {"state": "the saddle", "is": "a saddle", "energy_eV": 3.53, "lengths_Å": {"C232–H231": 1.25, "Si19–C232": 2.29, "Si18–H231": 2.11}, "angles_deg": {"Si19–C232–H231": 71, "Si18–H231–C232": 160}, "imaginary_wavenumber_per_cm": 601, "bonded_neighbours_Å": {"Si18": "C2 1.92, C1 1.93, C46 1.95", "Si19": "C2 1.81, C3 1.84, C47 1.85, C232 2.29", "H231": "C232 1.25", "C232": "H234 1.09, H235 1.10, H233 1.10, H231 1.25, Si19 2.29"}, "bader_charges_e": {"Si18": 1.74, "Si19": 2.75, "H231": 0.12, "C232": -0.41}, "gap_eV": {"r²SCAN+rVV10": 2.2, "HSE06-D3(BJ)": 2.66}, "dipole_e_Å": 2.57}, {"state": "the path's end", "is": "a minimum", "energy_eV": 2.6, "lengths_Å": {"C232–H231": 1.09, "Si19–C232": 4.62, "Si18–H231": 3.79}, "bonded_neighbours_Å": {"Si18": "C1 1.87, C2 1.87, C46 1.88", "Si19": "C3 1.87, C2 1.87, C47 1.88", "H231": "C232 1.09", "C232": "H234 1.09, H235 1.09, H231 1.09, H233 1.09"}, "bader_charges_e": {"Si18": 2.15, "Si19": 2.15, "H231": 0.0, "C232": 0.0}, "moments_muB": {"cell": 2.0, "Si19": 0.58, "Si18": 0.58, "C2": 0.11}, "gap_eV": {"r²SCAN+rVV10": 1.69, "HSE06-D3(BJ)": 2.11}, "dipole_e_Å": 2.48}, {"state": "the surface after the step", "is": "a minimum", "stiff_vibrations_per_cm": [3013, 3014, 3020], "bonded_neighbours_Å": {"Si18": "C1 1.87, C2 1.87, C46 1.88", "Si19": "C3 1.87, C2 1.87, C47 1.88"}, "bader_charges_e": {"Si18": 2.15, "Si19": 2.15}, "moments_muB": {"cell": 2.0, "Si19": 0.6, "Si18": 0.6, "C2": 0.11}, "gap_eV": {"r²SCAN+rVV10": 1.71, "HSE06-D3(BJ)": 2.13}, "band_edges_from_the_vacuum_eV": {"r²SCAN+rVV10": {"highest_filled": -3.64, "lowest_empty": -1.94}, "HSE06-D3(BJ)": {"highest_filled": -3.94, "lowest_empty": -1.81}}, "dipole_e_Å": 2.48}, {"state": "the leaving gas", "is": "a molecule of CH₄", "lengths_Å": {"C232–H231": 1.09}, "bonded_neighbours_Å": {"H231": "C232 1.09", "C232": "H233 1.09, H235 1.09, H234 1.09, H231 1.09"}, "bader_charges_e": {"H231": 0.0, "C232": 0.02}, "homo_lumo_gap_eV": {"r²SCAN+rVV10": 9.73, "HSE06-D3(BJ)": 10.18}}]}, "structures": {"about": "Positions in Å of the reacting groups and the atoms that hold them, with the vacuum along +z. The slab is periodic in its plane, so two bonded atoms may be printed a cell apart. The minima and saddles are r²SCAN+rVV10's.", "the path's start": "C1 1.54 9.74 13.12; C2 4.61 9.75 13.12; C3 7.70 9.75 13.12; Si18 3.08 8.88 12.51; Si19 6.15 8.85 12.57; C46 3.07 8.87 10.63; C47 6.15 8.86 10.67; H231 3.07 7.48 13.04; C232 6.19 7.24 13.56; H233 7.18 6.80 13.60; H234 5.93 7.54 14.58; H235 5.48 6.47 13.27", "the saddle": "C1 1.56 9.71 13.13; C2 4.60 9.82 13.12; C3 7.69 9.72 13.14; Si18 3.12 8.72 12.59; Si19 6.11 9.03 12.49; C46 3.08 8.87 10.64; C47 6.14 8.87 10.65; H231 4.70 7.45 13.17; C232 5.79 7.08 13.64; H233 6.84 7.04 13.31; H234 5.78 7.42 14.67; H235 5.52 6.02 13.60", "the path's end": "C1 1.53 9.73 13.13; C2 4.61 9.71 13.13; C3 7.70 9.73 13.13; Si18 3.07 8.86 12.50; Si19 6.16 8.86 12.50; C46 3.07 8.88 10.62; C47 6.15 8.88 10.62; H231 3.71 5.35 13.75; C232 4.58 4.86 14.20; H233 5.48 5.37 13.86; H234 4.51 4.92 15.28; H235 4.61 3.82 13.89"}, "notes_on_the_results": {"doubts": ["A further relaxation, which began with an unpaired electron on each lone dangling bond, lowered the path's end by 0.59 eV in r²SCAN+rVV10, and the values use that form. The way to it wasn't calculated, and any other state with two such bonds may be too high by about as much.", "The total spin changes between the saddle and the path's end. The crossing between the spin states wasn't calculated, and may lie higher or slow the step.", "The single point of the path's end has a force of 0.12 eV/Å, where the run that made its structure had 0.01.", "The program warned of the electronic state or energy of the path's end (changed order).", "The single point of the surface after the step has a force of 0.11 eV/Å, where the run that made its structure had 0.02.", "The program warned of the electronic state or energy of the surface after the step (changed order)."]}, "run_times": ["relaxations with the learned potential PET-MAD and D3(BJ) (235 atoms): 48 s on 8 vCPUs (Intel Xeon).", "search for the step's paths with the learned potential PET-MAD and D3(BJ) (235 atoms): 1,560 s on 16 vCPUs (AMD EPYC).", "r²SCAN+rVV10 relaxation in our DFT code, with the learned potential PET-MAD choosing the steps, 7 runs (230 to 237 atoms): 102 to 1,046 s each on 16 vCPUs (AMD EPYC, Intel Xeon).", "r²SCAN+rVV10 single point in our DFT code, with a search for lower electronic states, 10 runs (230 to 235 atoms): 151 to 595 s each on 16 vCPUs (AMD EPYC, Intel Xeon).", "r²SCAN+rVV10 search for saddles and their ends in our DFT code, with the learned potential PET-MAD choosing the steps (235 atoms): 783 s on 16 vCPUs (AMD EPYC).", "r²SCAN+rVV10 relaxation of a molecule in our DFT code, with the learned potential PET-MAD choosing the steps (5 atoms): 23 s on 8 vCPUs (Intel Xeon).", "r²SCAN+rVV10 single point of a molecule in our DFT code, with a search for lower electronic states (5 atoms): 26 s on 8 vCPUs (Intel Xeon).", "rev-vdW-DF2 single point of a molecule in our DFT code, with a search for lower electronic states (5 atoms): 17 s on 8 vCPUs (AMD EPYC).", "RPBE single point of a molecule in our DFT code, with a search for lower electronic states (5 atoms): 10 s on 8 vCPUs (AMD EPYC).", "HSE06-D3(BJ) single point of a molecule in our DFT code, with a search for lower electronic states (5 atoms): 17 s on 8 vCPUs (AMD EPYC).", "ωB97M-V single point of a molecule in our DFT code, with a search for lower electronic states (5 atoms): 129 s on 8 vCPUs (Intel Xeon).", "rev-vdW-DF2 single point in our DFT code, with a search for lower electronic states (235 atoms): 85 s on 16 vCPUs (AMD EPYC).", "RPBE single point in our DFT code, with a search for lower electronic states (235 atoms): 76 s on 16 vCPUs (AMD EPYC).", "HSE06-D3(BJ) single point in our DFT code, with a search for lower electronic states (235 atoms): 31 s on one H200.", "ωB97M-V single point in our DFT code, with a search for lower electronic states (235 atoms): 75 s on one H200.", "rev-vdW-DF2 single points on 3 structures in our DFT code, with a search for lower electronic states (235 atoms): 1,623 s on 16 vCPUs (Intel Xeon).", "RPBE single points on 3 structures in our DFT code, with a search for lower electronic states (235 atoms): 523 s on 16 vCPUs (AMD EPYC).", "HSE06-D3(BJ) single points on 3 structures in our DFT code, with a search for lower electronic states (235 atoms): 3,558 s on 16 vCPUs (AMD EPYC).", "a run of our DFT code that needed more memory (230 atoms): 4,388 s on 16 vCPUs (AMD EPYC 9755).", "ωB97M-V single points on 3 structures in our DFT code, with a search for lower electronic states (235 atoms): 19,461 s on 32 vCPUs (Intel Xeon).", "r²SCAN+rVV10 force constants by finite differences in our DFT code, 4 runs (230 to 235 atoms): 1,832 to 9,574 s each on 16 vCPUs (AMD EPYC, Intel Xeon).", "r²SCAN+rVV10 force constants by finite differences in our DFT code (5 atoms): 77 s on 8 vCPUs (AMD EPYC).", "single points of a molecule or a capped cluster in HSE06-D3(BJ), ωB97M-V, r²SCAN+rVV10, in a triple-zeta basis, in our DFT code, 3 runs (5 to 27 atoms): 6 to 60 s each on 8 vCPUs (AMD EPYC, Intel Xeon).", "CCSD(T) of a molecule or a capped cluster in a triple-zeta basis, with MP2 in a quadruple-zeta one, in our DFT code, 2 runs (27 atoms): 311 to 487 s each on 16 vCPUs (AMD EPYC, Intel Xeon).", "CCSD(T) of a molecule or a capped cluster in a triple-zeta basis, with MP2 in a quadruple-zeta one, in our DFT code (5 atoms): 7 s on 8 vCPUs (Intel Xeon)."]}